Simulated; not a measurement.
{"formula": "EuGa", "space_group": "C2/m", "property": "plasma frequency and Fermi velocity", "method": {"name": "r²SCAN", "program": "The DFT code and BoltzTraP2 26.3.1", "known_error": "In our tests on 28 metals, its plasma frequencies missed the measured ones by 13% in the median and were mostly too high, most of all in the magnets Fe and FeSn, at 1.7 and 2.6 times the measured."}, "notes": ["BoltzTraP2 interpolated the bands from 2020 irreducible k-points. The sums over the Fermi surface are at 300 K, without spin–orbit coupling. The plasma frequency is Drude's, unscreened. All electrons are taken to have one mean free path λ, which isn't calculated. Correlations that make electrons heavier are left out.", "These are the figures of the magnetic order that is given, and can change much with that order.", "The remaining notes are on the crystal's structure and ground state.", "r²SCAN puts Eu's filled 4f levels too high, which narrows the gap of a compound of divalent Eu or closes it, and its volume can be 5% too small.", "r²SCAN can choose the wrong magnetic order in a metal."], "caution": "The crystal's structure or ground state is in some doubt; see the notes after the results.", "structure": {"cell": {"a": 10.698, "b": 6.975, "c": 5.624, "beta": 100.01}, "sites": [["Eu", "4i", 0.1192, 0, 0.2505], ["Eu", "4i", 0.3303, 0, 0.8107], ["Ga", "8j", 0.0946, 0.3078, 0.6818]], "relaxed_in": "r²SCAN", "starting_structure": "a measured one from the Crystallography Open Database"}, "values": {"plasma_frequency_eV": 1.69, "rms_fermi_velocity_1e5_m_per_s": 2.0, "resistivity_times_mean_free_path_1e-16_ohm_m2": 37.8, "lowest_plasma_frequency_eV": 1.45, "highest_plasma_frequency_eV": 2.06, "resistivity_times_mean_free_path_along_best_axis_1e-16_ohm_m2": 26.5, "resistivity_times_mean_free_path_along_worst_axis_1e-16_ohm_m2": 50.9}, "ground_state": {"method": "r²SCAN", "program": "dft", "energy_above_hull_meV_per_atom": 0, "magnetic_order": "antiferromagnetic"}, "notes_on_the_results": {"notes": ["The plasma frequency is 2.06 eV at 13° from [10−1], 1.50 at 22° from [101] and 1.45 along b, with a root mean square of 1.69. On their own k-mesh, these sums have 0.71 states per eV and atom at the Fermi level.", "The resistivity times λ is 26.5 × 10⁻¹⁶ Ω m² at 13° from [10−1], 45.6 at 22° from [101] and 50.9 along b, with a harmonic mean of 37.8.", "The remaining notes are on the crystal's structure and ground state.", "Its volume ends 6% smaller than in the measured structure from which it began, which is beyond the usual error.", "The crystal's relaxation began in space group P-1 with 8 atoms in the primitive cell, and ended within 0.03 Å of the higher symmetry of space group C2/m."]}, "run_times": {"this_property": ["r²SCAN single point with band energies, 12 runs (16 atoms, 224 k-points, spin-polarised): from 65 s (bands at 106 k-points) to 2.3 min (bands at 404 k-points) on 16 vCPUs (AMD EPYC), summing to 21 min.", "BoltzTraP2, band interpolation and Boltzmann transport, 4 runs (16 atoms): from 7 s (54 bands, 106 irreducible k-points) to 34 s (56 bands, 2,020 irreducible k-points) on 4 vCPUs (AMD EPYC), summing to 59 s.", "Together these used 5.8 vCPU-hours."]}}